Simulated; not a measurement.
{"formula": "YSc2Pt2In3", "space_group": "Amm2", "property": "orbital make-up of the electronic states", "method": {"name": "r²SCAN, with Löwdin's projections of the states", "program": "our DFT code", "known_error": "In our tests on 61 crystals, our DFT code and VASP agreed within 0.05 eV on a centre and 1 point on a share nine times in ten, but another choice of orbitals often changes a share by 10 to 60% of itself, and typically moves a centre by 0.1 eV, or by 0.3 for an early metal's d and 0.7 for a metal's p."}, "notes": ["Our DFT code projects the states on free atoms' orbitals, made orthogonal by Löwdin's method, and our own script averages over energy, so counts and shares are approximate.", "A shell's centre is the mean energy of the middle 80% of its filled states, over all its element's atoms, and its marks are the means around their 10% and 90% points. Its count includes its share of the bonds, so a formally empty shell has one too.", "Energies are from the Fermi level, and states are counted down to −12 eV, or −17 for Y 4d, Sc 3d, In 5s and In 5p. A shell may have gaps between its marks, so its centre is a mean and needn't be a level. Weight in a distant band can pull a mark far out, and the centre too.", "Densities of states are of both spins, and are converged to about 5%, except beside narrow peaks and in dips. Those at the Fermi level are averaged over about 0.1 eV, so beside a steep edge they take in its tail.", "The rest of the states lies in shells that aren't named, such as most elements' outer s, or in no orbital, as between the atoms. Most metals' empty p shells aren't projected on, so their neighbours' counts and shares take in part of that weight.", "The d shells of Y and Sc are wide enough to take in part of the neighbours' states, so their weight in the filled states and at the Fermi level can be too high.", "These states are calculated without spin–orbit coupling, which would split In 5p and Pt 5d."], "values": {"filled_shells": {"Y 4d": {"electrons_per_atom": 2.2, "centre_eV": -2.72, "lower_mark_eV": -5.7, "upper_mark_eV": -0.4}, "Sc 3d": {"electrons_per_atom": 1.8, "centre_eV": -2.32, "lower_mark_eV": -5.1, "upper_mark_eV": -0.3}, "Pt 5d": {"electrons_per_atom": 9.0, "centre_eV": -3.63, "lower_mark_eV": -4.5, "upper_mark_eV": -2.4}, "In 5s": {"electrons_per_atom": 1.2, "centre_eV": -5.81, "lower_mark_eV": -8.2, "upper_mark_eV": -2.1}, "In 5p": {"electrons_per_atom": 2.3, "centre_eV": -2.71, "lower_mark_eV": -6.4, "upper_mark_eV": -0.5}}, "states_at_the_fermi_level_per_eV_per_atom": 0.56, "mean_states_per_eV_per_atom_in_ranges_from_the_fermi_level": {"−1.5 to 0 eV": 0.55, "−0.3 to 0 eV": 0.5, "0 to 0.3 eV": 0.52, "0 to 1.5 eV": 0.53}, "shares_at_the_fermi_level_percent": {"Sc 3d": 36, "In 5p": 29, "Y 4d": 15, "Pt 5d": 6, "In 5s": 2, "the rest": 12}, "states_at_the_fermi_level_per_eV_per_atom_of_its_element": {"Y 4d": 0.68, "Sc 3d": 0.8, "Pt 5d": 0.13, "In 5s": 0.034, "In 5p": 0.43}}, "structure": {"cell": {"a": 3.438, "b": 13.131, "c": 7.541}, "sites": [["Y", "2a", 0, 0, 0], ["Sc", "4d", 0, 0.2108, 0.3679], ["Pt", "4e", 0.5, 0.1723, 0.0817], ["In", "2b", 0.5, 0, 0.3529], ["In", "4e", 0.5, 0.1194, 0.694]], "relaxed_in": "r²SCAN", "starting_structure": "a calculated one from the Open Quantum Materials Database"}, "ground_state": {"method": "r²SCAN", "program": "our DFT code", "energy_above_hull_meV_per_atom": 29, "magnetic_order": "none"}, "notes_on_the_results": {"notes": ["Within 1.5 eV of the Fermi level the density of states, per eV and atom and averaged over about 0.1 eV, is highest (0.84) at +1.45 eV. Within 1.5 eV of the Fermi level it is lowest (0.36) at +0.55 eV."]}, "run_times": {"this_property": ["Our DFT code, r²SCAN single point with density of states (8 atoms, 360 k-points, 1,900-point k-mesh for the density of states): 39 s on 16 vCPUs (AMD EPYC)."]}}